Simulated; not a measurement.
{"subject": "A step of wet etching: the Si–N bond of Si(NH₂)₂–NH in the ring Si(NH₂)₂NH(SiH₂NH)₂, attacked in water by OH⁻, with 3 further water molecules", "context": "The cluster is a free molecule that stands for one site of silicon nitride, with no lattice to hold it. The etchant is met in TMAH, KOH and ammonia baths. Clusters and etchants are crossed systematically, so this needn't be a workable etch, and one step's rate isn't a film's etch rate.", "cluster_smiles": "N[Si:1]1(N)N[SiH2]N[SiH2][NH:2]1", "etchant_smiles": "[OH-:3]", "numbered_atoms": "1 is the centre, 2 leaves it, and 3 or an atom like it attacks. Protons on N, O, S and halogens are free to move, so the names are of the starting forms.", "total_charge": -1, "method": {"search": "A learned potential (OrbMol-v2), with a correction for the solvent that we fitted to DFT, searched at random for the complexes, intermediates and saddles, with protons passing directly or by way of the other molecules. It kept only paths on which the named etchant breaks the named bond, though a water may bind the centre too, and which leave the cluster's other bonds whole. So an attack by another of the molecules, on another bond or on a capping group may be faster. Most of that search ran on a quicker network that we taught to copy the potential, which then refined the lowest. All structures are closed shells, so no path by way of radicals, or of the solid's own electrons and holes, was searched.", "structures_and_vibrations": "B3LYP-D4 in PySCF, in a C-PCM continuum of water with SMD's radii (but at least 2 Å for metals), then converged the lowest candidates, followed each saddle downhill to both its ends by relaxations in short steps, and gave the vibrations, by differences of its forces. Its basis is def2-SVP on H to F, and def2-TZVP on heavier atoms without the main groups' f functions, with diffuse functions on N, chalcogens and halogens. Every structure, vibration and energy here is from DFT or beyond. ", "energies": "Final energies are single points by PySCF, in the def2-TZVPD basis with density fitting, in SMD's continuum of water at 25 °C, with SMD18's radii for Br and I and at least 2 Å for each metal. Elements past Kr have def2's scalar-relativistic core potentials, and there is no other relativity, no spin–orbit coupling and no counterpoise correction. The second continuum is C-PCM, with 1.2 times the van der Waals radii (1.32 Å for H, and at least 2.4 Å for metals) and no surface tensions. The values in a vacuum are on the same structures. There most ions with two or more negative charges don't bind their last electrons, which only the basis holds in. CCSD(T) is a composite estimate of its basis limit in a vacuum, with ωB97M-V's solvation energy added: Hartree–Fock in quadruple zeta, MP2's correlation extrapolated from triple and quadruple zeta (both by PySCF), and Psi4's DLPNO-CCSD(T) less its local MP2 in triple zeta, with its normal cut-offs, but for a tight one on pairs and looser ones on triples. The bases are jun-cc-pV(n+d)Z for H, B to F and Al to Cl, cc-pwCVnZ for the d block, and aug-cc-pwCVnZ less its highest diffuse shell for the heavier p block, with core potentials from Cu on. The d block's outer cores and the heavier p block's d shells are correlated, and other cores are frozen. On 14 small reactions of ours, the local approximation was 0.014 eV (0.6% of their mean size) from canonical CCSD(T) on average, and at most 0.04 eV (3%), and bound every complex a little too weakly.", "charges_and_bond_orders": "Charges, Wiberg's bond orders (both in intrinsic atomic orbitals) and frontier levels are ωB97M-V's in SMD. Atoms are numbered by their lines in that point's own structure, and angles are in degrees.", "free_energies": "A free energy adds to each method's energy the zero-point and thermal terms of a rigid rotor and harmonic oscillator, with Grimme's free-rotor entropy for soft modes, at 1 mol/L. Each state is the lowest arrangement that was found for it, with no symmetry number or entropy of conformers, so values are for one bond. Changes of conformer and of hydrogen bonds, the moves of protons away from an intermediate's centre or within the reactants' and products' complexes, and a metal's uptake of water are all taken to be fast.", "barriers_and_rates": "The barrier is the largest rise in free energy along the path, from the separate reactants, their complex, or any intermediate that is reached before that rise's top. B3LYP-D4, with estimated thermal terms, judges which minima off the path are so reached. But where such a minimum seemed deep enough to raise the barrier, and its way in lay within about 30 kJ/mol of that top, ωB97M-V at 25 °C settles it for all methods. Every method's barrier is along the path that is lowest by ωB97M-V, which needn't be its own lowest. Rates are Eyring's, with no tunnelling or recrossing. The continuum is that of pure water at 25 °C at every temperature, which is a rough stand-in for a hot or concentrated bath, and its own entropy is counted in the energy. Bringing molecules together costs a gas's entropy here, so a barrier from the separate reactants probably grows too fast with temperature, by roughly 15 kJ/mol in 100 K, and these rates give no reliable activation energy."}, "known_errors": "These calculations missed their check against measurements, in every method. On 31 measured rates of molecules in water, ωB97M-V's barriers are 13 kJ/mol (17%) off on average, which is over a hundredfold in rate. It orders 49 of 53 clearly different pairs of molecules' rates rightly, but its differences are about as far off as the measured ones are large. Against 19 etch rates of Si, Ge and their compounds, each taken as one site's barrier, it's 27 kJ/mol (30%) off, and orders only 16 of 21 clear pairs rightly, so it doesn't predict selectivities. Its 22 activation energies are 30 kJ/mol (51%) too low on average. No molecule tested an oxidation, fluoride's attack on Si, or any bond of Si or Ge but Si–O, and nothing tested HfO₂, ZrO₂, a low-k film or any III–V compound but AlN. For Si–N bonds, ωB97M-V's barriers are 38 kJ/mol (40%) too low on average against six etch rates of silicon nitride, and they wrongly make it faster than silica in dilute HF. Water's own path also runs in such a bath, so a barrier above water's doesn't mean that this etchant slows the step. In our own tests, three new searches in place of the one, with an earlier and less thorough way of following them up, moved 102 barriers by 4 kJ/mol (6%) on average, 13 of them by over 10, and by at most 26. Converging and vibrating the structures again in a triple-zeta basis on every atom moved 21 smaller cases' barriers by 1.2 kJ/mol (1.4%) on average, and by at most 4. The forces leave out the grid's response. Adding it, on a finer grid, moved 34 structures' free energies by 0.3 kJ/mol on average (0.4% of a typical barrier), and by at most 3.", "separate_reactants": {"about": "The zero of every level is the cluster alone at 1 mol/L, and the etchant together with its waters at 1 mol/L, each in the continuum.", "cluster": {"centre": "Si2", "centre's_charge": 1.74, "centre's_neighbours": [{"atoms": "Si2–N8", "group": "NH(Si), which leaves", "length_ang": 1.729, "bond_order": 0.75, "charge": -1.21, "hydrogen_bonds_accepted": 0}, {"atoms": "Si2–N1", "group": "NH₂", "length_ang": 1.717, "bond_order": 0.82, "charge": -1.05, "hydrogen_bonds_accepted": 0, "angle_from_the_leaving_atom": 105}, {"atoms": "Si2–N3", "group": "NH₂", "length_ang": 1.718, "bond_order": 0.82, "charge": -1.05, "hydrogen_bonds_accepted": 0, "angle_from_the_leaving_atom": 121}, {"atoms": "Si2–N4", "group": "NH(Si)", "length_ang": 1.736, "bond_order": 0.74, "charge": -1.2, "hydrogen_bonds_accepted": 0, "angle_from_the_leaving_atom": 103}], "highest_filled_eV": -9.247, "lowest_empty_eV": 0.803}, "etchant_with_its_waters": {"molecules": "OH⁻ + 3 H₂O", "highest_filled_eV": -9.85}}, "mechanism": "associative: the centre takes a new group, and the bond breaks afterwards", "lowest_path_found": [{"point": "the reactants' complex", "molecules": "Si₃H₁₁N₅ + OH⁻ + 3 H₂O", "free_energy_at_25_C_kJ_per_mol": {"ωB97M-V": 31.4, "PBE0-D3(BJ)": 28.1, "r²SCAN-D4": 26.1, "LC-ωPBE-D3(BJ)": 34.0, "ωB97M-V in C-PCM": 35.9}, "energy_without_thermal_terms_by_ωB97M-V_kJ_per_mol": -37.3, "centre": "Si2", "centre's_charge": 1.74, "centre's_neighbours": [{"atoms": "Si2–N8", "group": "NH(Si), which leaves", "length_ang": 1.732, "bond_order": 0.75, "charge": -1.2, "hydrogen_bonds_accepted": 1}, {"atoms": "Si2–N1", "group": "NH₂", "length_ang": 1.714, "bond_order": 0.83, "charge": -1.05, "hydrogen_bonds_accepted": 0, "angle_from_the_leaving_atom": 119}, {"atoms": "Si2–N3", "group": "NH₂", "length_ang": 1.732, "bond_order": 0.77, "charge": -1.02, "hydrogen_bonds_accepted": 1, "angle_from_the_leaving_atom": 106}, {"atoms": "Si2–N4", "group": "NH(Si)", "length_ang": 1.732, "bond_order": 0.76, "charge": -1.2, "hydrogen_bonds_accepted": 0, "angle_from_the_leaving_atom": 104}]}, {"point": "saddle 1", "what": "Between the two ends of its descents, Si2–O9 forms.", "unstable_mode_per_cm": "132i", "that_mode_mostly_changes": ["Si2–O9"], "free_energy_at_25_C_kJ_per_mol": {"ωB97M-V": 60.5, "PBE0-D3(BJ)": 64.6, "r²SCAN-D4": 57.7, "LC-ωPBE-D3(BJ)": 65.9, "ωB97M-V in C-PCM": 63.1}, "energy_without_thermal_terms_by_ωB97M-V_kJ_per_mol": -12.8, "centre": "Si2", "centre's_charge": 1.71, "centre's_neighbours": [{"atoms": "Si2–N8", "group": "NH(Si), which leaves", "length_ang": 1.737, "bond_order": 0.74, "charge": -1.19, "hydrogen_bonds_accepted": 0}, {"atoms": "Si2–N1", "group": "NH₂", "length_ang": 1.727, "bond_order": 0.81, "charge": -1.04, "hydrogen_bonds_accepted": 0, "angle_from_the_leaving_atom": 120}, {"atoms": "Si2–N3", "group": "NH₂", "length_ang": 1.754, "bond_order": 0.72, "charge": -1.0, "hydrogen_bonds_accepted": 1, "angle_from_the_leaving_atom": 113}, {"atoms": "Si2–N4", "group": "NH(Si)", "length_ang": 1.77, "bond_order": 0.7, "charge": -1.19, "hydrogen_bonds_accepted": 0, "angle_from_the_leaving_atom": 100}, {"atoms": "Si2–O9", "group": "OH", "length_ang": 2.537, "bond_order": 0.16, "charge": -0.94, "hydrogen_bonds_accepted": 2, "angle_from_the_leaving_atom": 79}]}, {"point": "intermediate 1", "what": "an adduct", "molecules": "Si₃H₁₂N₅O⁻ + 3 H₂O", "free_energy_at_25_C_kJ_per_mol": {"ωB97M-V": 35.3, "PBE0-D3(BJ)": 37.9, "r²SCAN-D4": 33.1, "LC-ωPBE-D3(BJ)": 39.1, "ωB97M-V in C-PCM": 38.1}, "energy_without_thermal_terms_by_ωB97M-V_kJ_per_mol": -50.8, "centre": "Si2", "centre's_charge": 1.68, "centre's_neighbours": [{"atoms": "Si2–N8", "group": "NH(Si), which leaves", "length_ang": 1.877, "bond_order": 0.56, "charge": -1.19, "hydrogen_bonds_accepted": 0}, {"atoms": "Si2–N1", "group": "NH₂", "length_ang": 1.783, "bond_order": 0.7, "charge": -0.99, "hydrogen_bonds_accepted": 1, "angle_from_the_leaving_atom": 91}, {"atoms": "Si2–N3", "group": "NH₂", "length_ang": 1.779, "bond_order": 0.71, "charge": -0.99, "hydrogen_bonds_accepted": 1, "angle_from_the_leaving_atom": 90}, {"atoms": "Si2–N4", "group": "NH(Si)", "length_ang": 1.765, "bond_order": 0.71, "charge": -1.18, "hydrogen_bonds_accepted": 0, "angle_from_the_leaving_atom": 92}, {"atoms": "Si2–O9", "group": "OH", "length_ang": 1.841, "bond_order": 0.49, "charge": -0.93, "hydrogen_bonds_accepted": 1, "angle_from_the_leaving_atom": 178}]}, {"point": "saddle 2", "what": "Between the two ends of its descents, H27 moves from O11 to N1.", "unstable_mode_per_cm": "894i", "that_mode_mostly_changes": ["N1–H27", "O11–H27"], "free_energy_at_25_C_kJ_per_mol": {"ωB97M-V": 52.2, "PBE0-D3(BJ)": 47.5, "r²SCAN-D4": 38.7, "LC-ωPBE-D3(BJ)": 55.6, "ωB97M-V in C-PCM": 53.2}, "energy_without_thermal_terms_by_ωB97M-V_kJ_per_mol": -28.2, "centre": "Si2", "centre's_charge": 1.7, "centre's_neighbours": [{"atoms": "Si2–N8", "group": "NH(Si), which leaves", "length_ang": 1.763, "bond_order": 0.73, "charge": -1.18, "hydrogen_bonds_accepted": 0}, {"atoms": "Si2–N1", "group": "NH₂", "length_ang": 1.915, "bond_order": 0.52, "charge": -0.9, "hydrogen_bonds_accepted": 1, "angle_from_the_leaving_atom": 92}, {"atoms": "Si2–N3", "group": "NH₂", "length_ang": 1.773, "bond_order": 0.71, "charge": -0.99, "hydrogen_bonds_accepted": 1, "angle_from_the_leaving_atom": 123}, {"atoms": "Si2–N4", "group": "NH(Si)", "length_ang": 1.873, "bond_order": 0.57, "charge": -1.19, "hydrogen_bonds_accepted": 0, "angle_from_the_leaving_atom": 92}, {"atoms": "Si2–O12", "group": "OH", "length_ang": 1.728, "bond_order": 0.63, "charge": -0.89, "hydrogen_bonds_accepted": 1, "angle_from_the_leaving_atom": 118}], "other_changing_bonds": [{"atoms": "N1–H27", "length_ang": 1.356, "bond_order": 0.4}, {"atoms": "O11–H27", "length_ang": 1.175, "bond_order": 0.47}]}, {"point": "intermediate 2", "what": "an adduct", "molecules": "Si₃H₁₃N₅O + OH⁻ + 2 H₂O", "free_energy_at_25_C_kJ_per_mol": {"ωB97M-V": 17.4, "PBE0-D3(BJ)": 22.2, "r²SCAN-D4": 12.4, "LC-ωPBE-D3(BJ)": 23.8, "ωB97M-V in C-PCM": 20.6}, "energy_without_thermal_terms_by_ωB97M-V_kJ_per_mol": -60.3, "centre": "Si2", "centre's_charge": 1.71, "centre's_neighbours": [{"atoms": "Si2–N8", "group": "NH(Si), which leaves", "length_ang": 1.804, "bond_order": 0.63, "charge": -1.19, "hydrogen_bonds_accepted": 0}, {"atoms": "Si2–N1", "group": "NH₃", "length_ang": 2.247, "bond_order": 0.28, "charge": -0.78, "hydrogen_bonds_accepted": 0, "angle_from_the_leaving_atom": 179}, {"atoms": "Si2–N3", "group": "NH₂", "length_ang": 1.731, "bond_order": 0.8, "charge": -1.04, "hydrogen_bonds_accepted": 0, "angle_from_the_leaving_atom": 97}, {"atoms": "Si2–N4", "group": "NH(Si)", "length_ang": 1.767, "bond_order": 0.69, "charge": -1.18, "hydrogen_bonds_accepted": 1, "angle_from_the_leaving_atom": 97}, {"atoms": "Si2–O9", "group": "OH", "length_ang": 1.663, "bond_order": 0.74, "charge": -0.96, "hydrogen_bonds_accepted": 0, "angle_from_the_leaving_atom": 95}]}, {"point": "saddle 3", "what": "Between the two ends of its descents, H26 moves from O10 to N8.", "unstable_mode_per_cm": "669i", "that_mode_mostly_changes": ["O10–H26", "N8–H26"], "free_energy_at_25_C_kJ_per_mol": {"ωB97M-V": 62.3, "PBE0-D3(BJ)": 58.2, "r²SCAN-D4": 46.7, "LC-ωPBE-D3(BJ)": 60.9, "ωB97M-V in C-PCM": 75.4}, "energy_without_thermal_terms_by_ωB97M-V_kJ_per_mol": -10.2, "note": "By ωB97M-V, with the thermal terms, it lies under a neighbouring minimum, and so is no barrier from that side.", "centre": "Si2", "centre's_charge": 1.71, "centre's_neighbours": [{"atoms": "Si2–N8", "group": "NH₂(Si), which leaves", "length_ang": 1.914, "bond_order": 0.51, "charge": -1.03, "hydrogen_bonds_accepted": 0}, {"atoms": "Si2–N1", "group": "NH₂", "length_ang": 1.725, "bond_order": 0.81, "charge": -1.04, "hydrogen_bonds_accepted": 0, "angle_from_the_leaving_atom": 92}, {"atoms": "Si2–N3", "group": "NH₃", "length_ang": 2.06, "bond_order": 0.38, "charge": -0.76, "hydrogen_bonds_accepted": 0, "angle_from_the_leaving_atom": 176}, {"atoms": "Si2–N4", "group": "NH(Si)", "length_ang": 1.761, "bond_order": 0.7, "charge": -1.19, "hydrogen_bonds_accepted": 0, "angle_from_the_leaving_atom": 95}, {"atoms": "Si2–O9", "group": "OH", "length_ang": 1.662, "bond_order": 0.75, "charge": -0.98, "hydrogen_bonds_accepted": 0, "angle_from_the_leaving_atom": 94}], "other_changing_bonds": [{"atoms": "N8–H26", "length_ang": 1.198, "bond_order": 0.53}, {"atoms": "O10–H26", "length_ang": 1.347, "bond_order": 0.33}]}, {"point": "intermediate 3", "what": "an adduct", "molecules": "Si₃H₁₄N₅O⁺ + 2 OH⁻ + H₂O", "free_energy_at_25_C_kJ_per_mol": {"ωB97M-V": 66.4, "PBE0-D3(BJ)": 64.0, "r²SCAN-D4": 54.4, "LC-ωPBE-D3(BJ)": 65.4, "ωB97M-V in C-PCM": 82.2}, "energy_without_thermal_terms_by_ωB97M-V_kJ_per_mol": -14.2, "centre": "Si2", "centre's_charge": 1.72, "centre's_neighbours": [{"atoms": "Si2–N8", "group": "NH₂(Si), which leaves", "length_ang": 1.951, "bond_order": 0.48, "charge": -0.99, "hydrogen_bonds_accepted": 0}, {"atoms": "Si2–N1", "group": "NH₂", "length_ang": 1.72, "bond_order": 0.83, "charge": -1.04, "hydrogen_bonds_accepted": 0, "angle_from_the_leaving_atom": 91}, {"atoms": "Si2–N3", "group": "NH₃", "length_ang": 2.033, "bond_order": 0.39, "charge": -0.76, "hydrogen_bonds_accepted": 0, "angle_from_the_leaving_atom": 176}, {"atoms": "Si2–N4", "group": "NH(Si)", "length_ang": 1.759, "bond_order": 0.7, "charge": -1.2, "hydrogen_bonds_accepted": 0, "angle_from_the_leaving_atom": 95}, {"atoms": "Si2–O9", "group": "OH", "length_ang": 1.66, "bond_order": 0.75, "charge": -0.98, "hydrogen_bonds_accepted": 0, "angle_from_the_leaving_atom": 93}]}, {"point": "saddle 4", "what": "Between the two ends of its descents, Si2–N8 breaks, H24 moves from O9 to O10 and H30 moves from N3 to O12.", "unstable_mode_per_cm": "479i", "that_mode_mostly_changes": ["O10–H24", "O9–H24"], "free_energy_at_25_C_kJ_per_mol": {"ωB97M-V": 69.3, "PBE0-D3(BJ)": 63.5, "r²SCAN-D4": 54.5, "LC-ωPBE-D3(BJ)": 66.3, "ωB97M-V in C-PCM": 90.4}, "energy_without_thermal_terms_by_ωB97M-V_kJ_per_mol": -7.1, "centre": "Si2", "centre's_charge": 1.72, "centre's_neighbours": [{"atoms": "Si2–N8", "group": "NH₂(Si), which leaves", "length_ang": 2.128, "bond_order": 0.35, "charge": -0.97, "hydrogen_bonds_accepted": 0}, {"atoms": "Si2–N1", "group": "NH₂", "length_ang": 1.742, "bond_order": 0.77, "charge": -1.01, "hydrogen_bonds_accepted": 1, "angle_from_the_leaving_atom": 87}, {"atoms": "Si2–N3", "group": "NH₃", "length_ang": 1.948, "bond_order": 0.47, "charge": -0.79, "hydrogen_bonds_accepted": 0, "angle_from_the_leaving_atom": 177}, {"atoms": "Si2–N4", "group": "NH(Si)", "length_ang": 1.752, "bond_order": 0.7, "charge": -1.2, "hydrogen_bonds_accepted": 0, "angle_from_the_leaving_atom": 90}, {"atoms": "Si2–O9", "group": "OH", "length_ang": 1.63, "bond_order": 0.84, "charge": -1.02, "hydrogen_bonds_accepted": 0, "angle_from_the_leaving_atom": 89}], "other_changing_bonds": [{"atoms": "O9–H24", "length_ang": 1.133, "bond_order": 0.5}, {"atoms": "O10–H24", "length_ang": 1.306, "bond_order": 0.35}]}, {"point": "the products' complex", "molecules": "Si₃H₁₂N₅O⁻ + 3 H₂O", "free_energy_at_25_C_kJ_per_mol": {"ωB97M-V": -29.7, "PBE0-D3(BJ)": -28.2, "r²SCAN-D4": -35.6, "LC-ωPBE-D3(BJ)": -22.7, "ωB97M-V in C-PCM": -29.8}, "energy_without_thermal_terms_by_ωB97M-V_kJ_per_mol": -101.7, "centre": "Si2", "centre's_charge": 1.75, "centre's_neighbours": [{"atoms": "Si2–N8", "group": "NH₂(Si), which leaves", "length_ang": 4.096, "bond_order": 0, "charge": -1.03, "hydrogen_bonds_accepted": 1}, {"atoms": "Si2–N1", "group": "NH₂", "length_ang": 1.739, "bond_order": 0.77, "charge": -1.06, "hydrogen_bonds_accepted": 0}, {"atoms": "Si2–N3", "group": "NH₂", "length_ang": 1.747, "bond_order": 0.72, "charge": -1.04, "hydrogen_bonds_accepted": 1}, {"atoms": "Si2–N4", "group": "NH(Si)", "length_ang": 1.741, "bond_order": 0.72, "charge": -1.2, "hydrogen_bonds_accepted": 0}, {"atoms": "Si2–O9", "group": "O", "length_ang": 1.607, "bond_order": 0.9, "charge": -1.04, "hydrogen_bonds_accepted": 3}]}], "barrier": {"at_25_C_kJ_per_mol": {"ωB97M-V": 69.3, "PBE0-D3(BJ)": 64.6, "r²SCAN-D4": 57.7, "LC-ωPBE-D3(BJ)": 66.3, "ωB97M-V in C-PCM": 90.4}, "range_over_the_methods_kJ_per_mol": 32.7, "that_range_as_percent_of_ωB97M-V's_barrier": 47, "by_ωB97M-V_it_runs": "from the separate reactants to saddle 4", "its_parts_by_ωB97M-V_kJ_per_mol": {"energy_in_a_vacuum": 27.7, "the_continuum": -34.8, "zero_point_energy": 14.8, "thermal_enthalpy": -6.7, "minus_T_times_entropy": 68.3}, "the_same_rise_by_the_structures'_B3LYP-D4_kJ_per_mol": 76.2}, "rates": [{"celsius": 25, "barrier_by_ωB97M-V_kJ_per_mol": 69.3, "log10_of_the_rate_per_second_with_1_mol_per_L_of_etchant": {"ωB97M-V": 0.7, "PBE0-D3(BJ)": 1.5, "r²SCAN-D4": 2.7, "LC-ωPBE-D3(BJ)": 1.2, "ωB97M-V in C-PCM": -3.0}, "log10_of_the_dilute_rate_constant_from_the_separate_reactants_by_ωB97M-V_L_per_mol_s": 0.7}, {"celsius": 80, "barrier_by_ωB97M-V_kJ_per_mol": 81.6, "log10_of_the_rate_per_second_with_1_mol_per_L_of_etchant": {"ωB97M-V": 0.8, "PBE0-D3(BJ)": 1.6, "r²SCAN-D4": 2.6, "LC-ωPBE-D3(BJ)": 1.3, "ωB97M-V in C-PCM": -2.3}}], "another_path": {"mechanism": "associative: the centre takes a new group, and the bond breaks afterwards", "points": ["the reactants' complex", "saddle 1", "intermediate 1", "saddle 2", "intermediate 2", "saddle 3", "intermediate 3", {"point": "saddle 5", "what": "Between the two ends of its descents, H24 moves from O9 to O10.", "unstable_mode_per_cm": "116i", "that_mode_mostly_changes": ["O10–H24", "O9–H24"], "free_energy_at_25_C_kJ_per_mol": {"ωB97M-V": 71.4, "PBE0-D3(BJ)": 69.1, "r²SCAN-D4": 57.9, "LC-ωPBE-D3(BJ)": 69.7, "ωB97M-V in C-PCM": 89.4}, "energy_without_thermal_terms_by_ωB97M-V_kJ_per_mol": -8.6, "centre": "Si2", "centre's_charge": 1.71, "centre's_neighbours": [{"atoms": "Si2–N8", "group": "NH₂(Si), which leaves", "length_ang": 1.972, "bond_order": 0.46, "charge": -0.99, "hydrogen_bonds_accepted": 0}, {"atoms": "Si2–N1", "group": "NH₂", "length_ang": 1.725, "bond_order": 0.82, "charge": -1.04, "hydrogen_bonds_accepted": 0, "angle_from_the_leaving_atom": 90}, {"atoms": "Si2–N3", "group": "NH₃", "length_ang": 2.03, "bond_order": 0.4, "charge": -0.76, "hydrogen_bonds_accepted": 0, "angle_from_the_leaving_atom": 177}, {"atoms": "Si2–N4", "group": "NH(Si)", "length_ang": 1.756, "bond_order": 0.72, "charge": -1.19, "hydrogen_bonds_accepted": 0, "angle_from_the_leaving_atom": 94}, {"atoms": "Si2–O9", "group": "OH", "length_ang": 1.654, "bond_order": 0.76, "charge": -0.99, "hydrogen_bonds_accepted": 1, "angle_from_the_leaving_atom": 92}], "other_changing_bonds": [{"atoms": "O9–H24", "length_ang": 1.095, "bond_order": 0.55}, {"atoms": "O10–H24", "length_ang": 1.375, "bond_order": 0.3}]}, {"point": "intermediate 4", "what": "an adduct", "molecules": "Si₃H₁₃N₅O + OH⁻ + 2 H₂O", "free_energy_at_25_C_kJ_per_mol": {"ωB97M-V": 57.2, "PBE0-D3(BJ)": 57.8, "r²SCAN-D4": 48.3, "LC-ωPBE-D3(BJ)": 57.4, "ωB97M-V in C-PCM": 77.3}, "energy_without_thermal_terms_by_ωB97M-V_kJ_per_mol": -23.4, "centre": "Si2", "centre's_charge": 1.7, "centre's_neighbours": [{"atoms": "Si2–N8", "group": "NH₂(Si), which leaves", "length_ang": 2.02, "bond_order": 0.4, "charge": -0.97, "hydrogen_bonds_accepted": 0}, {"atoms": "Si2–N1", "group": "NH₂", "length_ang": 1.731, "bond_order": 0.81, "charge": -1.04, "hydrogen_bonds_accepted": 0, "angle_from_the_leaving_atom": 88}, {"atoms": "Si2–N3", "group": "NH₃", "length_ang": 2.067, "bond_order": 0.36, "charge": -0.76, "hydrogen_bonds_accepted": 0, "angle_from_the_leaving_atom": 175}, {"atoms": "Si2–N4", "group": "NH(Si)", "length_ang": 1.762, "bond_order": 0.68, "charge": -1.2, "hydrogen_bonds_accepted": 0, "angle_from_the_leaving_atom": 91}, {"atoms": "Si2–O9", "group": "O", "length_ang": 1.606, "bond_order": 0.9, "charge": -1.1, "hydrogen_bonds_accepted": 2, "angle_from_the_leaving_atom": 94}]}, {"point": "saddle 6", "what": "Between the two ends of its descents, Si2–N8 breaks.", "unstable_mode_per_cm": "137i", "that_mode_mostly_changes": ["Si2–N8"], "free_energy_at_25_C_kJ_per_mol": {"ωB97M-V": 59.7, "PBE0-D3(BJ)": 63.8, "r²SCAN-D4": 54.2, "LC-ωPBE-D3(BJ)": 64.0, "ωB97M-V in C-PCM": 81.6}, "energy_without_thermal_terms_by_ωB97M-V_kJ_per_mol": -18.4, "centre": "Si2", "centre's_charge": 1.73, "centre's_neighbours": [{"atoms": "Si2–N8", "group": "NH₂(Si), which leaves", "length_ang": 2.396, "bond_order": 0.21, "charge": -0.99, "hydrogen_bonds_accepted": 0}, {"atoms": "Si2–N1", "group": "NH₂", "length_ang": 1.718, "bond_order": 0.83, "charge": -1.03, "hydrogen_bonds_accepted": 0, "angle_from_the_leaving_atom": 82}, {"atoms": "Si2–N3", "group": "NH₃", "length_ang": 1.965, "bond_order": 0.43, "charge": -0.76, "hydrogen_bonds_accepted": 0, "angle_from_the_leaving_atom": 173}, {"atoms": "Si2–N4", "group": "NH(Si)", "length_ang": 1.738, "bond_order": 0.7, "charge": -1.2, "hydrogen_bonds_accepted": 0, "angle_from_the_leaving_atom": 87}, {"atoms": "Si2–O9", "group": "O", "length_ang": 1.59, "bond_order": 0.95, "charge": -1.08, "hydrogen_bonds_accepted": 2, "angle_from_the_leaving_atom": 88}]}, "the products' complex"], "barrier_at_25_C_kJ_per_mol": {"ωB97M-V": 71.4, "PBE0-D3(BJ)": 69.1, "r²SCAN-D4": 57.9, "LC-ωPBE-D3(BJ)": 69.7, "ωB97M-V in C-PCM": 89.4}}, "net_reaction": {"about": "That bond's reaction with the neutral reagent, between separate molecules in the continuum with no explicit water, each at 1 mol/L but for water, which is pure. Against eight measured equilibria, ωB97M-V's net reactions are 28 kJ/mol (109%) too favourable for the four in which HF replaces a borate's OH, and 6 (47%) off on average for the rest.", "smiles": "N[Si]1(N)N[SiH2]N[SiH2]N1 + O >> N[SiH2]N[SiH2]N[Si](N)(N)O", "free_energy_at_25_C_kJ_per_mol": {"ωB97M-V": -29.6, "PBE0-D3(BJ)": -30.7, "r²SCAN-D4": -36.2, "LC-ωPBE-D3(BJ)": -26.7, "CCSD(T)": -25.9, "ωB97M-V in C-PCM": -31.9}, "energy_without_thermal_terms_by_ωB97M-V_kJ_per_mol": -65.0}, "other_saddles_or_held_points": {"about": "These are the structures' own B3LYP-D4 energies, with no thermal terms, above the reactants' complex. None is on the paths above.", "list": [{"between": ["an adduct", "a side reaction's product"], "is_a_saddle": true, "energy_kJ_per_mol": 30.7, "changing_bonds_ang": ["Si–N 2.15", "N–H 1.23", "O–H 1.31"]}, {"between": ["intermediate 1", "an adduct"], "is_a_saddle": true, "energy_kJ_per_mol": 46.9, "changing_bonds_ang": ["N–H 1.27", "O–H 1.26"]}, {"between": ["the products' complex", "intermediate 2"], "is_a_saddle": true, "energy_kJ_per_mol": 48.0, "changing_bonds_ang": ["Si–N 1.95", "N–H 1.22", "O–H 1.31"]}]}, "starts_in_the_search": 8946, "series": ["Si(NH₂)₂ in a ring of NH and SiH₂, in which what changes is the ring's size", "Si(NH₂)₂–NH in the ring Si(NH₂)₂NH(SiH₂NH)₂ with each etchant"], "structures_ang": {"the separate cluster": ["N -1.972 -1.270 1.023", "Si -0.538 -1.023 0.110", "N -0.107 -2.603 -0.409", "N 0.904 -0.410 0.858", "Si 1.445 1.198 1.162", "N 0.915 2.140 -0.181", "Si 0.084 1.504 -1.559", "N -0.930 0.209 -1.038", "H -2.522 -0.470 1.327", "H -2.019 -2.021 1.708", "H -0.824 -3.228 -0.771", "H 0.777 -2.756 -0.890", "H 1.495 -1.135 1.268", "H 0.911 1.803 2.416", "H 2.924 1.151 1.323", "H 0.984 3.156 -0.107", "H -0.739 2.572 -2.177", "H 1.061 1.038 -2.584", "H -1.848 0.144 -1.478"], "the reactants' complex": ["N 0.029 1.245 -2.511", "Si 0.686 0.451 -1.142", "N 0.529 -1.227 -1.542", "N 2.274 1.109 -0.930", "Si 3.283 1.254 0.461", "N 2.212 1.473 1.793", "Si 0.504 1.693 1.662", "N -0.070 0.655 0.402", "O -3.045 0.289 0.816", "O -2.695 -2.270 0.831", "O -0.227 -2.038 1.745", "O -2.224 -2.082 -1.781", "H 0.065 2.260 -2.577", "H -0.824 0.889 -2.937", "H 0.941 -1.527 -2.425", "H 0.779 -1.898 -0.815", "H 2.725 1.380 -1.805", "H 4.211 2.394 0.226", "H 4.142 0.067 0.733", "H 2.588 1.326 2.731", "H -0.132 1.332 2.953", "H 0.166 3.117 1.380", "H -1.090 0.508 0.418", "H -3.532 0.488 0.003", "H -3.376 -2.823 1.241", "H -2.974 -0.732 0.838", "H -0.012 -1.171 1.345", "H -1.178 -2.192 1.450", "H -2.463 -2.212 -0.815", "H -1.293 -1.758 -1.746"], "saddle 1": ["N 1.814 0.896 1.644", "Si 0.652 0.085 0.656", "N -1.026 0.289 1.122", "N 0.947 -1.602 1.105", "Si 0.230 -3.025 0.473", "N 0.067 -2.700 -1.222", "Si 1.057 -1.473 -1.960", "N 0.884 -0.020 -1.062", "O 0.123 2.466 -0.042", "O -0.353 3.714 2.157", "O -2.444 -0.811 -0.985", "O -1.790 1.995 -1.793", "H 0.635 0.816 -1.585", "H 1.933 1.895 1.508", "H -1.355 1.250 1.188", "H -1.991 -0.420 -0.178", "H 1.489 -1.733 1.959", "H -1.117 -3.370 1.012", "H 1.110 -4.185 0.790", "H -0.340 -3.419 -1.822", "H 0.599 -1.261 -3.357", "H 2.478 -1.920 -2.019", "H -2.013 1.056 -1.656", "H -1.806 -1.488 -1.274", "H -1.263 -0.200 1.986", "H -0.929 4.457 1.928", "H -0.160 3.241 1.263", "H 2.718 0.443 1.764", "H 0.902 2.843 -0.474", "H -1.051 2.183 -1.125"], "intermediate 1": ["N 1.225 1.601 -0.202", "Si 0.999 -0.158 -0.020", "N 2.200 -1.210 0.765", "N -0.438 -0.897 -0.730", "Si -1.992 -0.968 -0.024", "N -2.390 0.548 0.739", "Si -1.261 1.011 1.981", "N 0.130 0.099 1.624", "O 1.802 -0.422 -1.655", "O 0.306 0.960 -3.486", "O -1.156 2.394 -1.387", "O 0.732 -3.536 1.229", "H 1.328 2.128 0.664", "H -0.274 2.184 -0.952", "H 2.469 -0.968 1.718", "H 1.280 -2.716 1.040", "H -0.380 -1.146 -1.716", "H -3.005 -1.234 -1.083", "H -2.105 -2.089 0.959", "H -3.356 0.877 0.739", "H -1.738 0.684 3.358", "H -1.104 2.494 1.938", "H 0.428 -0.517 2.377", "H 2.714 -0.100 -1.676", "H 3.039 -1.430 0.232", "H 0.881 0.453 -2.853", "H -1.768 1.841 -0.861", "H 1.919 1.922 -0.875", "H -0.307 1.443 -2.899", "H -0.178 -3.250 1.056"], "saddle 2": ["N 1.317 -1.293 1.017", "Si 0.180 0.083 0.323", "N 0.600 -0.475 -1.306", "N -1.047 1.324 -0.357", "Si -0.790 2.783 -1.202", "N 0.183 3.734 -0.134", "Si 0.610 2.988 1.372", "N 1.076 1.346 1.166", "O -1.649 -3.327 0.514", "O -1.482 -2.204 -2.118", "O 1.005 -3.678 0.233", "O -1.090 -0.712 1.185", "H 1.242 -1.341 2.036", "H 2.301 -1.076 0.835", "H 0.516 0.202 -2.062", "H 1.448 -1.025 -1.436", "H -1.952 0.907 -0.579", "H -0.072 2.684 -2.515", "H -2.112 3.400 -1.523", "H 0.788 4.466 -0.502", "H -0.534 3.116 2.319", "H 1.754 3.741 1.957", "H 1.934 1.067 1.637", "H -0.695 -3.596 0.401", "H -1.678 -2.688 -1.288", "H -0.743 -1.592 -1.845", "H 1.146 -2.561 0.569", "H 1.198 -3.694 -0.715", "H -1.553 -2.392 0.815", "H -1.903 -0.188 1.201"], "intermediate 2": ["N -0.940 -0.323 1.736", "Si -0.321 -0.431 -0.421", "N -1.184 -1.929 -0.356", "N 1.307 -0.358 0.261", "Si 2.726 -0.487 -0.721", "N 2.607 -1.710 -1.943", "Si 1.183 -1.689 -2.923", "N 0.183 -0.538 -2.151", "O -1.124 1.015 -0.594", "O -3.577 1.468 2.111", "O -1.404 2.708 1.395", "O 1.244 2.377 1.467", "H -0.477 0.451 2.216", "H -1.945 -0.152 1.837", "H -1.745 -2.256 0.423", "H -1.415 -2.410 -1.220", "H 1.425 -0.708 1.211", "H 3.006 0.826 -1.356", "H 3.872 -0.829 0.163", "H 3.220 -2.523 -1.903", "H 0.658 -3.085 -3.013", "H 1.411 -1.244 -4.328", "H 0.253 2.547 1.460", "H -0.720 -1.173 2.260", "H -2.739 1.994 1.862", "H -3.686 1.603 3.063", "H -1.622 3.574 1.021", "H -0.279 0.132 -2.762", "H -1.253 1.639 0.189", "H 1.336 1.511 1.015"], "saddle 3": ["N -0.693 -2.093 -0.647", "Si -0.982 -0.455 -0.190", "N -2.985 -0.909 -0.350", "N -1.223 0.771 -1.432", "Si -0.445 2.254 -1.824", "N 1.251 1.922 -1.866", "Si 1.852 0.398 -1.340", "N 0.888 -0.117 0.039", "O -1.359 -0.028 1.371", "O 2.088 -2.059 1.156", "O 0.490 1.329 2.524", "O 2.138 -0.563 3.422", "H -1.396 -2.707 -1.045", "H 0.243 -2.458 -0.788", "H -3.241 -1.640 0.319", "H -3.289 -1.233 -1.273", "H -2.080 0.656 -1.973", "H -0.987 2.708 -3.133", "H -0.695 3.359 -0.855", "H 1.910 2.696 -1.957", "H 3.275 0.558 -0.958", "H 1.743 -0.675 -2.357", "H 0.967 0.597 0.784", "H -3.555 -0.092 -0.117", "H 1.476 -2.803 1.251", "H 1.411 -1.067 0.548", "H -0.655 0.525 1.878", "H 0.192 2.095 3.034", "H 2.136 -1.158 2.622", "H 1.526 0.187 3.159"], "intermediate 3": ["N -0.780 -2.109 -0.530", "Si -1.073 -0.446 -0.204", "N -3.052 -0.845 -0.443", "N -1.171 0.686 -1.547", "Si -0.501 2.245 -1.820", "N 1.203 2.049 -1.606", "Si 1.838 0.511 -1.183", "N 0.828 -0.145 0.116", "O -1.499 0.149 1.286", "O 2.158 -2.280 1.103", "O 0.466 1.191 2.571", "O 2.471 -0.540 3.119", "H -1.499 -2.792 -0.746", "H 0.133 -2.538 -0.414", "H -3.387 -1.499 0.271", "H -3.304 -1.245 -1.352", "H -1.898 0.462 -2.227", "H -0.891 2.659 -3.194", "H -0.975 3.311 -0.893", "H 1.804 2.866 -1.503", "H 3.229 0.683 -0.704", "H 1.811 -0.483 -2.279", "H 0.877 0.491 0.949", "H -3.601 0.011 -0.333", "H 1.607 -3.024 1.388", "H 1.284 -1.050 0.488", "H -0.761 0.605 1.833", "H 0.561 2.153 2.521", "H 2.354 -1.218 2.385", "H 1.766 0.143 2.946"], "saddle 4": ["N -0.331 -0.107 2.106", "Si 0.692 -0.081 0.695", "N 1.243 -1.912 1.066", "N -0.043 -0.581 -0.814", "Si -0.135 0.082 -2.392", "N -0.944 1.602 -2.213", "Si -1.400 2.158 -0.657", "N 0.018 1.913 0.382", "O 2.230 0.460 0.663", "O 2.650 2.600 -0.425", "O -2.537 -1.882 1.287", "O -0.794 -3.630 0.418", "H -0.716 0.749 2.496", "H -0.106 -0.748 2.863", "H 2.036 -2.147 0.464", "H 1.565 -2.058 2.026", "H -0.381 -1.546 -0.775", "H -0.881 -0.885 -3.239", "H 1.180 0.324 -3.048", "H -0.952 2.272 -2.982", "H -2.512 1.417 -0.025", "H -1.755 3.595 -0.747", "H -0.090 2.342 1.307", "H 2.463 1.442 0.149", "H 2.810 2.430 -1.364", "H 0.857 2.379 -0.031", "H -1.914 -1.174 1.561", "H -1.909 -2.587 0.908", "H -0.821 -3.802 -0.534", "H 0.477 -2.624 0.854"], "the products' complex": ["N 1.920 2.644 -0.159", "Si 0.862 1.267 -0.247", "N -0.293 1.236 -1.557", "N 1.928 -0.056 -0.627", "Si 1.540 -1.646 -1.155", "N 0.152 -2.285 -0.347", "Si -1.381 -2.631 -1.043", "N -2.286 -1.164 -1.227", "O 0.056 1.166 1.140", "O 0.353 2.944 3.036", "O 0.436 -1.078 2.488", "O -2.504 0.395 1.179", "H 1.556 3.487 0.281", "H -1.558 0.717 1.166", "H -1.717 -0.370 -1.557", "H -1.081 1.878 -1.473", "H 2.886 0.062 -0.298", "H 1.206 -1.732 -2.603", "H 2.762 -2.464 -0.921", "H 0.148 -2.094 0.663", "H -2.162 -3.541 -0.167", "H -1.143 -3.331 -2.337", "H -3.175 -1.197 -1.728", "H -0.364 -1.180 3.023", "H 0.087 1.316 -2.501", "H 1.288 2.921 3.285", "H 0.298 -0.218 1.983", "H 2.451 2.902 -0.990", "H 0.268 2.261 2.296", "H -2.537 -0.211 0.400"], "saddle 5": ["N -0.368 -1.016 1.846", "Si 0.173 -0.897 0.213", "N 0.656 -2.867 0.311", "N -0.944 -1.269 -1.091", "Si -1.529 -0.413 -2.464", "N -2.115 1.104 -1.876", "Si -1.889 1.555 -0.235", "N -0.256 1.028 0.204", "O 1.748 -0.601 -0.195", "O 2.004 1.483 -1.490", "O 0.479 1.927 2.670", "O 2.776 0.758 2.122", "H -0.213 -1.842 2.417", "H -0.450 -0.183 2.423", "H 1.398 -3.021 1.000", "H -0.114 -3.494 0.562", "H -1.214 -2.252 -1.135", "H -2.587 -1.251 -3.087", "H -0.507 -0.153 -3.516", "H -2.373 1.832 -2.542", "H -2.816 0.904 0.718", "H -2.015 3.026 -0.115", "H 0.027 1.419 1.165", "H 1.904 0.297 -0.801", "H 1.791 1.303 -2.417", "H 0.433 1.442 -0.464", "H 0.534 2.893 2.670", "H 1.920 1.246 2.361", "H 2.524 0.233 1.334", "H 1.026 -3.190 -0.587"], "intermediate 4": ["N 0.476 -2.372 -0.362", "Si -0.264 -0.866 0.062", "N -1.638 -1.974 1.138", "N -1.577 -0.303 -0.969", "Si -2.057 1.308 -1.268", "N -0.629 2.283 -1.324", "Si 1.017 1.834 -1.127", "N 1.092 0.066 -1.110", "O 0.072 0.033 1.350", "O 3.617 -0.673 -0.345", "O -1.871 1.224 2.583", "O 2.655 -0.115 2.068", "H 0.251 -3.243 0.111", "H 1.400 -2.414 -0.782", "H -2.324 -1.335 1.546", "H -2.161 -2.675 0.605", "H -2.269 -1.007 -1.229", "H -2.962 1.891 -0.228", "H -2.832 1.365 -2.540", "H -0.797 3.289 -1.389", "H 1.627 2.335 0.123", "H 1.839 2.339 -2.258", "H 0.974 -0.298 -2.062", "H -1.195 -2.463 1.921", "H 3.085 -0.304 1.176", "H 2.084 -0.223 -0.814", "H -1.113 0.753 2.088", "H -2.423 1.601 1.883", "H 1.685 -0.045 1.838", "H 4.237 -0.012 -0.686"], "saddle 6": ["N 0.480 -2.283 -0.398", "Si -0.394 -0.898 0.122", "N -1.596 -2.015 1.204", "N -1.642 -0.329 -0.944", "Si -2.091 1.319 -1.102", "N -0.719 2.284 -1.540", "Si 0.956 1.946 -1.310", "N 1.175 0.217 -1.304", "O -0.012 0.130 1.273", "O 3.795 -0.458 -0.336", "O -1.804 0.962 2.975", "O 2.609 0.101 1.953", "H 0.392 -3.168 0.095", "H 1.382 -2.210 -0.856", "H -2.306 -1.419 1.640", "H -2.098 -2.729 0.667", "H -1.833 -0.916 -1.756", "H -2.684 1.809 0.172", "H -3.129 1.447 -2.158", "H -0.926 3.223 -1.889", "H 1.522 2.449 -0.035", "H 1.696 2.630 -2.408", "H 1.028 -0.206 -2.224", "H -1.112 -2.496 1.969", "H 4.017 -1.400 -0.377", "H 2.128 -0.063 -0.973", "H -1.113 0.640 2.308", "H -2.447 1.445 2.436", "H 1.645 0.121 1.710", "H 3.079 -0.135 1.086"]}, "run_times": ["search by a learned potential (OrbMol-v2) plus a model of solvation (30 atoms): 952 s on 32 vCPUs (AMD EPYC).", "convergence of saddles, with the descents to their ends, by B3LYP-D4 in C-PCM water, in PySCF, 9 runs (30 atoms): 567 to 1,043 s each on 16 vCPUs (AMD EPYC).", "relaxation of the lowest candidates by B3LYP-D4 in C-PCM water, in PySCF, 6 runs (30 atoms): 476 to 602 s each on 16 vCPUs (AMD EPYC, Intel Xeon).", "vibrations by B3LYP-D4 in C-PCM water, in PySCF, 12 runs (30 atoms): 633 to 1,233 s each on 32 vCPUs (AMD EPYC, Intel Xeon).", "def2-TZVPD single points in PySCF, in four functionals in SMD water, and in ωB97M-V also in C-PCM and a vacuum, 13 runs (30 atoms): 472 to 1,252 s each on 8 vCPUs (AMD EPYC, Intel Xeon).", "search by a learned potential (OrbMol-v2) plus a model of solvation, 3 runs (11 to 22 atoms): 238 to 318 s each on 16 vCPUs (AMD EPYC).", "relaxation of the lowest candidates by B3LYP-D4 in C-PCM water, in PySCF, 2 runs (19 to 22 atoms): 188 to 298 s each on 8 vCPUs (AMD EPYC).", "vibrations by B3LYP-D4 in C-PCM water, in PySCF, 2 runs (19 to 22 atoms): 289 to 498 s each on 16 vCPUs (AMD EPYC, Intel Xeon).", "relaxation of the lowest candidates by B3LYP-D4 in C-PCM water, in PySCF, 2 runs (3 to 11 atoms): 17 to 108 s each on 4 vCPUs (AMD EPYC).", "vibrations by B3LYP-D4 in C-PCM water, in PySCF, 2 runs (3 to 11 atoms): 7 to 101 s each on 4 vCPUs (AMD EPYC).", "search by a learned potential (OrbMol-v2) plus a model of solvation (3 atoms): 10 s on 4 vCPUs (AMD EPYC).", "def2-TZVPD single points in PySCF, in four functionals in SMD water, and in ωB97M-V also in C-PCM and a vacuum, 4 runs (3 to 22 atoms): 18 to 554 s each on 4 vCPUs (AMD EPYC, Intel Xeon)."]}